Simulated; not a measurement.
{"formula": "TeSe2", "space_group": "R-3m", "property": "point defect", "of": {"defect": "Sb on Te's site"}, "method": {"name": "r²SCAN+rVV10 supercell at one k-point, searched from several starting structures in PBEsol, corrected for its size, and set against HSE06's band edges", "program": "VASP 6.6.1, with our DFT code for the band edges and the permittivity, and pydefect 0.10.1 for the correction", "known_error": "Twenty donors' levels were 0.15 eV from measured ones on average, but the seven deeper than 0.1 eV were 0.4 off and the worst 1.4; formation energies were 0.5 eV off for Schottky and Frenkel pairs, nearly all in halides, and a like calculation of neutral oxygen vacancies was 0.8 eV off."}, "notes": ["Charges from +1 to −1 were calculated, in a supercell of 48 atoms whose images lie 11.0 Å apart. There, at one mean-value k-point, away from Γ, VASP relaxed eight defect structures with PBEsol, and then, with r²SCAN+rVV10, the best at each charge that the defect held. A relaxation stops, often at its first step in the second functional, once it is predicted to gain under 4 meV more in the first or 8 meV in the second, and that gain is counted. One that runs out of steps may have up to 50 meV left. The size correction (after Kumagai and Oba) uses a static permittivity of 10 to 165 by axis, from our DFT code's perturbation theory with r²SCAN. That functional gives this crystal a direct gap of only 0.25 eV, so the permittivity is a rough one, from a coarse k-mesh that avoids the points of high symmetry.", "Only the nearest neighbours are listed, so longer bonds may be left out.", "The remaining notes are on the crystal's structure and ground state.", "The ground state's two gaps alone don't show whether spin–orbit coupling has inverted the bands.", "With spin–orbit coupling a gap in r²SCAN+rVV10 is usually too narrow, unless the bands are inverted, so it needn't be nearer the real one than the gap without."], "caution": "Some of these results are doubtful; see the notes after them.", "values": {"host_band_gap_eV": 0.41, "stable_charges": [1, -1], "further_charges_may_be_stable": true, "transition_levels": [{"charges": "+1/-1", "above_valence_band_eV": 0.25, "below_conduction_band_eV": 0.15}], "formation_energy_with_fermi_level_at_valence_band_top_eV": {"+1": 0.01, "0": 0.26, "-1": 0.51}, "formation_energy_with_fermi_level_in_mid_gap_eV": 0.21, "growth_for_these_energies": {"favours_the_defect": "most", "chemical_potentials_from_elements_at_0_K_eV": {"Sb": -0.73, "Te": -0.03}, "in_equilibrium_with": ["the phases into which the crystal would decompose, in its place", "elemental Se", "solid TeSe from the Materials Project", "solid SbSe₂ (structure by analogy)"]}, "capture_of_a_carrier": {"charge_before": -1, "captures": "hole", "zero_phonon_line_eV": 0.25, "relaxation_energy_eV": 0.16, "mean_phonon_energy_meV": 15, "huang_rhys_factor": 10.4, "classical_barrier_to_nonradiative_capture_eV": 0.01, "emission_peak_if_radiative_eV": null, "emission_width_at_300_K_eV": null}}, "structure": {"cell": {"a": 3.937, "c": 18.792}, "sites": [["Te", "3a", 0, 0, 0], ["Se", "6c", 0, 0, 0.2448]], "relaxed_in": "r²SCAN+rVV10", "starting_structure": "a calculated one from the Alexandria database"}, "ground_state": {"method": "r²SCAN+rVV10", "program": "our DFT code", "energy_above_hull_meV_per_atom": 19, "magnetic_order": "none"}, "notes_on_the_results": {"notes": ["Aligned by the mean electrostatic potential, HSE06's valence-band top lies 0.11 eV below r²SCAN+rVV10's, and its conduction-band bottom 0.08 eV above r²SCAN+rVV10's, whose gap is 0.22 eV with the supercell's settings. These values leave out spin–orbit coupling, which narrows the ground state's gap by 0.12 eV. Unless it is said below, a deep level stays put while those edges move, so its depth changes by that edge's shift.", "The level (+1/−1) takes more than one electron at once, but there the charge 0 lies 0.00 eV higher, so near that a negative U isn't shown.", "At a charge of −1, it has 6 Se at 2.85 to 2.88 Å, where Te had 6 Se at 2.82 Å. At a charge of +1, it has 6 Se at 2.71 to 2.75 Å, where Te had 6 Se at 2.82 Å.", "These energies put the crystal 15 meV per atom above its competing phases of other formulas, which is within the functional's error, so it is taken as level with them, which narrows the chemical potentials' range or fixes them.", "At a charge of −1 the defect can capture a hole from the valence-band top, which frees 0.25 eV. The atoms then move, by 1.8 amu^½ Å in mass-weighted distance, and give 0.16 eV to phonons, so the emission peaks at 0.09 eV. Of that relaxation, 0.06 eV is the correction for the cell's size, mostly for the ions' polarisation beyond it. The motion and its forces are only those within the cell. By the forces that set off that motion, the phonons' mean energy is 15 meV, and so the Huang–Rhys factor is 10. That makes the band 0.12 eV wide at half its height in the cold, and 0.22 eV at 300 K. The two states' parabolas cross 0.01 eV up, which is the classical barrier to capture without light. Any error in HSE06's gap passes into these energies. This capture is at the level (0/−1), 0.25 eV above the valence-band top and 0.16 eV below the conduction-band bottom. That isn't among the levels above, since the state at a charge of 0 misses being stable by 0.00 eV where it comes nearest. In that state, with one unpaired electron and 74% of the atoms' spin on one Sb and six Se, it has 6 Se at 2.79 to 2.82 Å, where Te had 6 Se at 2.82 Å. Stiff modes rule the phonons' mean energy, so the Huang–Rhys factor is a lower bound. By these energies so much of what the capture frees goes to phonons that it would hardly give light, so its peak and width are only for information. In our tests in GaN, this method's emission peaks were 0.15 to 0.9 eV too low.", "Not every starting structure settled in the search for a distortion that traps an electron at a charge of +1, so a lower state at a charge of 0 may have been missed.", "The remaining notes are on the crystal's structure and ground state.", "The crystal lies 19 meV per atom above another structure of this formula, one from the Materials Project in space group C2, whose strongest bonds, judged by their lengths, form chains.", "In r²SCAN+rVV10, a gap as narrow as this crystal's is often half the real one, or less."]}, "run_times": {"this_property": ["Our DFT code, r²SCAN single point, 2 runs (3 atoms): 6 s (108 k-points) and 6 s (500 k-points) on 4 vCPUs (AMD EPYC).", "Our DFT code, r²SCAN single point with band energies, 5 runs (3 atoms, 256 k-points): from 5 s (bands at 15 k-points) to 9 s (bands at 156 k-points) on 4 vCPUs (AMD EPYC), summing to 31 s.", "Our DFT code, HSE06 single point with band energies, 2 runs (3 atoms, 196 k-points, bands at 3 k-points): 26 to 27 s each on 16 vCPUs (AMD EPYC).", "Our DFT code, r²SCAN DFPT permittivity and Born charges with their ground state (3 atoms, 108 k-points): 91 s on 4 vCPUs (AMD EPYC).", "Our DFT code, r²SCAN DFPT Γ-point phonons with their ground state (3 atoms, 108 k-points): 2.6 min on 4 vCPUs (AMD EPYC).", "pydefect, finite-size charge corrections, 12 runs: 3 to 5 s each on 4 vCPUs (AMD EPYC), summing to 40 s.", "Its runs, timed or not, include those on the perfect crystal, and any on an element, but not those behind its hull of competing phases."]}}